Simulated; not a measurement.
{"formula": "CaAgF3", "space_group": "Pnma", "property": "lattice thermal conductivity", "of": {"temperature_K": 300}, "method": {"name": "the phonons' Boltzmann equation with three-phonon, four-phonon and isotope scattering, and wave-like tunnelling between branches, on forces from r²SCAN", "program": "The DFT code, phono3py 4.13 and FourPhonon 1.3, with our own scripts for the force constants", "known_error": "In our tests near 300 K, some in PBEsol, crystals that were too anharmonic for this method or had imaginary modes came out at 0.3 to 4 times the measured value."}, "notes": ["The crystal is taken as perfectly ordered, and any mixing of its elements on one kind of site, as in a solid solution, would usually lower the conductivity, and greatly if their masses differ widely.", "An element's sites are numbered in the order in which the structure lists them.", "Wavevectors q are in the reciprocal axes of the conventional cell.", "The remaining notes are on the crystal's structure and ground state.", "r²SCAN puts Cu's and Ag's filled d levels too high, so such a compound's gap is typically 1 to 2 eV too narrow, and can close."], "caution": "Some of these results are doubtful; see the notes after them.", "structure": {"cell": {"a": 6.073, "b": 8.446, "c": 5.868}, "sites": [["Ag", "4c", 0.0586, 0.25, 0.4802], ["Ca", "4a", 0, 0, 0], ["F", "4c", 0.437, 0.25, 0.6233], ["F", "8d", 0.1949, 0.5675, 0.6907]], "relaxed_in": "r²SCAN", "starting_structure": "a calculated one from the Alexandria database"}, "values": {"conductivity_W_per_m_K": null}, "ground_state": {"method": "r²SCAN", "program": "dft", "energy_above_hull_meV_per_atom": 69, "magnetic_order": "none"}, "notes_on_the_results": {"notes": ["The conductivity isn't settled, since at 300 K the calculated widths of its phonons are on average 33.0% of their frequencies, counting none as over 100%, and we trust this perturbation theory only up to 8%. Without four-phonon scattering, whose calculated rates are unsure once they are so high, the mean width would be 13.1%. The fitted force constants give no imaginary phonon.", "The solution itself came to 0.93 W/(m K), as a mean over directions. That and the figures below may be far off, and count as no values. In our tests, crystals that were too anharmonic mostly came out at 0.4 to 0.9 times their measured conductivities, but CuI at 4 times. The force constants were fitted to the forces in 70 randomly displaced supercells, with Born charges found by perturbation theory with r²SCAN.", "By direction, the solution came to 0.92 W/(m K) along a, 0.96 along b and 0.91 along c.", "The heat capacity is 2.50 MJ/(m³ K). In displacements as large as classical thermal motion's, the cubic forces are 30% of the harmonic ones. The strongest bonds set that figure, which says little of a loosely held atom. Over all the modes, most of which carry little heat, the phonons' widths are on average 33.0% of their frequencies, and would be 13.1% without four-phonon scattering. Four-phonon collisions make 36% of the scattering of those that carry the heat.", "Half of the heat is carried by phonons below 191 cm⁻¹, and nine tenths below 366, in a spectrum that reaches 474. Half is carried by free paths of over 0.50 nm, in modes that hold 8.2% of the heat capacity. Half is carried by phonons that are faster than 1.9 km/s, and half by those that live longer than 0.24 ps. These medians follow whichever modes still carry the heat, so more scattering can raise them.", "By frequency, in steps of 50 cm⁻¹ from zero, the shares of the heat are 22, 4, 16, 10, 8, 13, 14, 7 and 6%, with 1% above 450. By branch, counted from the lowest at each wavevector, the first 6 carry 8, 9, 3, 1, 1 and 0%, and the other 54 together 78%.", "These are the 8 modes with the largest shares of the heat on this mesh of 315 wavevectors, each with its number of equivalent wavevectors, its frequency, speed and lifetime, and their joint share: branch 2 at q = (0, 1/5, 0), ×2, 16 cm⁻¹, 2.0 km/s, 10 ps, 2.3%; branch 1 at q = (0, 1/5, 0), ×2, 14 cm⁻¹, 1.7 km/s, 12 ps, 1.9%; branch 2 at q = (1/7, 0, 0), ×2, 19 cm⁻¹, 2.2 km/s, 5.2 ps, 1.5%; branch 3 at q = (0, 1/5, 0), ×2, 34 cm⁻¹, 3.6 km/s, 1.7 ps, 1.3%; branch 2 at q = (0, 0, 1/9), ×2, 16 cm⁻¹, 2.3 km/s, 5.7 ps, 1.2%; branch 2 at q = (1/7, 0, 1/9), ×4, 18 cm⁻¹, 1.8 km/s, 3.5 ps, 1.0%; branch 1 at q = (0, 1/5, 1/9), ×4, 21 cm⁻¹, 1.8 km/s, 3.1 ps, 0.9%; branch 1 at q = (1/7, 0, 0), ×2, 16 cm⁻¹, 1.9 km/s, 3.6 ps, 0.8%. The modes nearest Γ also stand for the longer waves that the mesh misses, so their shares, and those of the lowest frequencies, depend on the mesh. The four-phonon rates are sampled at random, so the lifetime and share of a mode that is scattered mostly that way can be far off.", "It would be 33% higher without four-phonon scattering, the same with one isotope of each element, and the same by relaxation times, which treat every collision as resisting the flow. Tunnelling between modes gives 66% of it, or 0.62 W/(m K), which is left out of the shares of the heat above. Our own correction for the longest sound waves, which phono3py's mesh samples poorly, gives 2% of the conductivity. In grains of 100 nm, whose walls scatter every phonon, it is 0.92 W/(m K), or 99% as much. That includes 0.62 W/(m K) of tunnelling, which was calculated again with the walls' scattering added to the modes' widths. Of the heat in those grains, tunnelling aside, half is carried below 197 cm⁻¹ and nine tenths below 369, and the lowest three branches carry 18%. With tunnelling, the conductivity within such a grain is 0.91 W/(m K) along a, 0.95 along b and 0.90 along c. Tunnelling isn't calculated again for the mean values without four-phonon scattering and with one isotope of each element, but is held at 0.62 W/(m K).", "By the fitted force constants, the lowest optical mode at Γ is 31 cm⁻¹, with 78% of its kinetic energy on F (77% on F2) and 12% on Ag; and the lowest mode of the waves that double the cell, at q = (1/2, 0, 1/2), is 28 cm⁻¹, moving the atoms mostly along b, with 65% of its kinetic energy on Ag and 28% on F (26% on F2). Under 40 cm⁻¹ the fit can be off by tens of cm⁻¹, and can hide a weak instability. A mode can be low because its atoms are heavy, so these shares needn't show which atom is held most loosely.", "At 300 K its phonons are strongly damped. Heat then also shifts their frequencies, which is left out, and can change the value by a third or more.", "A separate calculation of its harmonic spectrum, by frozen waves, found no imaginary mode at its own wavevectors.", "The remaining notes are on the crystal's structure and ground state.", "Only estimates put some other structures of this formula higher, so one may still be lower. They rest partly on a stored DFT result in the DFT code's r²SCAN+rVV10, shifted by a fit to the scale of the DFT code's r²SCAN, and partly on a structure that a learned potential relaxed, and DFT didn't."]}, "run_times": {"this_property": ["Drawing of randomly displaced supercells: 3 s on 4 vCPUs (Intel Xeon).", "r²SCAN single point, 58 runs: from 7 s (80 atoms, 3 k-points) to 24 s (100 atoms, 6 k-points) on 16 vCPUs (AMD EPYC), summing to 13 min.", "r²SCAN single point, 16 runs: from 16 s to 26 s (both of those: 60 atoms, 4 k-points) on 4 vCPUs (AMD EPYC), summing to 5.2 min.", "r²SCAN DFPT permittivity and Born charges with their ground state (20 atoms, 72 k-points, further k-points of its own for the field's response): 34 s on 16 vCPUs (AMD EPYC).", "phono3py and FourPhonon, phonon Boltzmann transport with three-phonon scattering and randomly sampled four-phonon processes, after a fit of force constants to given forces (20 atoms, 315 three-phonon q-points): 5.2 min on 16 vCPUs (AMD EPYC).", "Together these used 5.4 vCPU-hours."]}}